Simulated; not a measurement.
{"material": "amorphous Al₆₅Si₁₉B₁₆ oxynitride with 38% N", "nominal_atomic_percent": {"Al": 27.77, "B": 6.84, "N": 21.76, "O": 35.51, "Si": 8.12}, "how_its_cells_were_made": "The learned potential PET-MAD-S 1.6 cooled 6 melts of about 101 atoms (starting temperature 3300 to 4300 K) at 92 to 120 K/ps, with its pressure corrected to DFT's, to 45% of their starting temperature, and then to 300 K in a few ps. VASP, in r²SCAN+rVV10 without spin, then relaxed each glass's atoms and volume at 0 K. Springs kept the hot anions from pairing. So fast a quench leaves more disorder than a real glass has, and the composition may really crystallise or unmix.", "cell": "Number 4 of 6. One cell's values scatter about the glass's.", "atoms_in_the_cell": {"Al": 29, "B": 7, "N": 22, "O": 37, "Si": 8}, "structure": {"method": "A learned potential's quench, last relaxed in r²SCAN+rVV10 by our DFT code.", "cubic_cell_side_angstrom": 10.393, "positions_angstrom": {"Al": [[2.16, 8.08, 3.6], [3.65, 5.85, 3.73], [5.15, 6.94, 2.09], [7.71, 7.53, 2.85], [1.78, 8.82, 8.31], [1.83, 3.26, 4.97], [9.49, 0.08, 9.41], [10.03, 1.16, 6.99], [2.36, 7.31, 0.95], [6.81, 10.35, 1.05], [4.32, 1.16, 0.29], [4.29, 3.5, 2.36], [6.62, 4.98, 4.19], [1.99, 10.28, 0.45], [7.19, 2.43, 9.47], [0.66, 0.2, 4.43], [3.12, 0.7, 3.58], [10.14, 9.26, 1.9], [9.51, 3.1, 0.45], [7.24, 2.21, 2.44], [10.04, 8.59, 6.95], [4.23, 8.46, 9.89], [7.97, 7.61, 0.08], [1.57, 4.5, 2.06], [2.34, 1.54, 8.14], [1.43, 4.21, 9.95], [6.25, 3.76, 6.79], [3.16, 4.11, 7.24], [4.48, 9.77, 6.63]], "B": [[4.06, 1.92, 5.82], [5.33, 2.63, 4.12], [3.91, 5.56, 0.54], [7.11, 10.1, 4.13], [10.31, 6.96, 1.99], [8.76, 5.01, 9.59], [5.79, 7.79, 4.73]], "N": [[5.25, 9.91, 0.06], [7.35, 2.5, 7.56], [5.96, 0.01, 7.61], [9.11, 7.73, 1.63], [5.01, 8.13, 5.89], [2.37, 5.47, 0.63], [5.4, 7.97, 8.58], [5.18, 2.78, 5.5], [1.24, 7.59, 7.03], [1.04, 7.87, 2.17], [2.41, 8.61, 10.04], [0.01, 5.55, 2.17], [2.62, 3.44, 8.86], [2.74, 4.21, 3.49], [8.34, 6.33, 9.19], [2.85, 2.42, 6.41], [7.13, 0.38, 2.85], [7.77, 9.43, 9.96], [6.5, 5.81, 6.91], [6.83, 8.59, 4.09], [5.48, 6.44, 4.01], [6.07, 3.49, 3.2]], "O": [[2.43, 6.76, 4.74], [3.66, 6.13, 7.1], [4.69, 4.97, 9.97], [0.85, 3.22, 1.0], [4.81, 3.91, 7.81], [1.81, 4.8, 6.21], [10.05, 2.63, 6.07], [0.62, 1.31, 8.36], [8.76, 3.31, 2.23], [9.88, 10.08, 3.34], [2.83, 0.95, 9.75], [5.27, 2.17, 9.4], [7.59, 3.94, 5.3], [3.52, 7.49, 2.69], [4.5, 5.26, 1.93], [0.22, 10.28, 0.56], [4.1, 0.59, 5.34], [3.92, 2.87, 0.8], [2.18, 9.66, 4.17], [6.66, 7.4, 1.4], [0.04, 9.17, 8.58], [3.07, 0.29, 1.81], [6.77, 1.76, 0.8], [9.97, 4.36, 4.44], [8.57, 7.7, 6.77], [8.01, 5.75, 3.34], [7.31, 0.47, 5.31], [2.94, 9.99, 7.56], [4.22, 7.03, 0.52], [1.58, 1.69, 4.09], [8.91, 1.71, 9.96], [8.63, 0.29, 7.62], [9.16, 5.11, 6.95], [4.38, 1.93, 3.31], [10.08, 4.51, 9.63], [7.92, 4.03, 10.12], [0.11, 10.14, 6.01]], "Si": [[2.16, 6.44, 6.34], [9.25, 4.71, 3.01], [7.22, 0.89, 6.93], [8.09, 6.31, 7.45], [9.14, 3.95, 5.84], [6.25, 9.46, 8.98], [5.23, 6.98, 7.17], [4.3, 3.5, 9.42]]}}, "density": {"method": "The volume that VASP's r²SCAN+rVV10 gave after the learned potential's quench.", "known_error": "It was 4% from the measured density (root mean square) in 45 oxide glasses and dense films.", "g_per_cm3": 2.93}, "thermal_conductivity": {"method": "Calculated by the harmonic theory of Allen and Feldman, in r²SCAN+rVV10 without spin, by our plane-wave PAW DFT code. That relaxed the cell's atoms again at its volume, to 0.003 eV/Å, and found its force constants by perturbation theory, at 500 eV and Γ. They were interpolated to 4×4×4 wavevectors, with the long-ranged forces of the Born charges. A mode's diffusivity sums its couplings to the others by the heat flux, and we gave that sum's delta function a Gaussian's standard deviation of 1.6 meV, which is four spacings of the lower half of the modes. The modes have Bose–Einstein statistics, and the structure is frozen at every temperature. Anharmonicity, the long free paths of sound waves, any electrons' heat and a film's interfaces are left out.", "known_error": "It usually reads low, and it failed its check on films. For about 55 bulk oxide glasses at room temperature, it gave a median 0.8 of the measured value, and 0.65 to 1.1 for eight in ten. About a quarter of those were measured as diffusivities, which we multiplied by our own heat capacities. For 19 oxide and nitride films the median was 0.8 too, but that range was 0.5 to 1.6, and it predicted the changes between one laboratory's films no better than assuming none. In–Zn and In–Ga–Zn oxides read 0.45 to 0.75, and no oxide of Hf or Zr could be checked. Other temperatures are nearly unchecked, and the cold values can be much lower still, as Si₃N₄'s was at 100 K.", "cautions": ["Some of these results are doubtful; see the notes after them."], "at_300_k_w_per_m_k": 1.3, "along_x_y_and_z_at_300_k_w_per_m_k": [1.17, 1.35, 1.38], "by_temperature_w_per_m_k": {"100 K": 0.504, "150 K": 0.793, "200 K": 1.01, "250 K": 1.18, "300 K": 1.3, "400 K": 1.46, "500 K": 1.55, "600 K": 1.61}, "notes_on_the_results": {"cautions": ["In this cell, halving or doubling the Gaussian changes the value at 100 K by 13%."]}}, "dielectric_response": {"method": "Perturbation theory in r²SCAN+rVV10 by our DFT code, on a shifted 2×2×2 mesh, with the ions' part from the harmonic modes at Γ. One soft mode can dominate that part in a cell.", "known_error": "These weren't themselves checked against measurements. In 356 oxide cells both constants were a median 2% above those of a method in VASP, whose static constant erred by about 25% against measured oxides. That one was 1.6 to 1.8 times too high for five of nine films with much La or Zr, and only 0.4 to 0.6 of the four highest measured constants, those of Nb₂O₅, SrTa₂O₆, LaLuO₃ and a bismuth borate.", "electronic_dielectric_constant": 3.24, "static_dielectric_constant": 8.21, "mean_born_charges_e": {"Al": 2.73, "B": 2.06, "N": -2.2, "O": -1.92, "Si": 3.22}}, "run_times": ["r²SCAN+rVV10 relaxation, perturbation theory with a field and Allen–Feldman sums in our DFT code (103 atoms): 333 s on 16 vCPUs (AMD EPYC)."]}